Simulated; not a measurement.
{"formula": "SrP2O6", "space_group": "C2/c", "property": "Bader charges", "method": {"name": "r²SCAN, with Bader's analysis of the density", "program": "our DFT code", "known_error": "In our tests on over 100 crystals, our DFT code's and VASP's mean charges of an element differed by 0.01 e in the median, and by about 0.3 e at most, in perchlorates, where our DFT code's match a calculation with all the electrons."}, "notes": ["Sites are numbered by element in the order of the structure's list, and are given only where an element's atoms differ by 0.05 e or more.", "A Bader charge is not an oxidation state: in a salt it's usually smaller, and in an alloy it also counts how the atoms share the space.", "Our own script averages the atoms' charges, and gives any maximum of the density on a bond between two like atoms of a non-metal or metalloid to those atoms.", "The remaining notes are on the crystal's structure and ground state.", "The gap in r²SCAN is typically 20 to 30% too narrow, by our tests."], "values": {"mean_charges_e": {"Sr": 1.73, "P": 3.87, "O": -1.58}, "charges_of_unlike_sites_e": {"O1": -1.58, "O2": -1.55, "O3": -1.6}, "mean_basin_volumes_Å3": {"Sr": 17.5, "P": 2.9, "O": 16.7}}, "structure": {"cell": {"a": 10.618, "b": 10.648, "c": 4.601, "beta": 97.13}, "sites": [["Sr", "4e", 0, 0.1413, 0.25], ["P", "8f", 0.2277, 0.4177, 0.1731], ["O", "8f", 0.1293, 0.0847, 0.7742], ["O", "8f", 0.1555, 0.3047, 0.2335], ["O", "8f", 0.1819, 0.4619, 0.846]], "relaxed_in": "r²SCAN", "starting_structure": "a calculated one from the Alexandria database"}, "ground_state": {"method": "r²SCAN", "program": "our DFT code", "energy_above_hull_meV_per_atom": 22, "magnetic_order": "none"}, "notes_on_the_results": {"notes": ["The basins leave out 5% of the cell, where the density is under 0.001 electrons per bohr³.", "The remaining notes are on the crystal's structure and ground state.", "The crystal lies 22 meV per atom above another structure of this formula, a measured one (COD 8104077) in space group P2_1/c."]}, "run_times": {"this_property": ["Our DFT code, r²SCAN single point with Bader charges (18 atoms, 168 k-points): 13 s on 16 vCPUs (AMD EPYC)."]}}